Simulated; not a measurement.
{"formula": "Ba2SnAs2", "space_group": "P4/mbm", "property": "relaxed structure and formation energy", "method": {"name": "r²SCAN+rVV10", "program": "dft"}, "notes": ["A learned potential took the relaxation's first steps, and DFT finished it. No distortion of lower symmetry was looked for, except any that an order of spins or orbitals brings, so the crystal may be unstable against one.", "The values with spin–orbit coupling rest on a further run, with no atom moved. All the others leave it out.", "The hull is built from a list of measured and predicted phases of these elements, in the same method. Most of those were relaxed by a learned potential and then loosely by DFT, which in a few left the potential's cell as it was.", "The states at the Fermi level are averaged over about 0.1 eV.", "The formation energy is relative to bcc Ba, grey Sn and grey As."], "structure": {"cell": {"a": 7.931, "c": 4.863}, "sites": [["Ba", "4g", 0.1822, 0.6822, 0], ["Sn", "2b", 0, 0, 0.5], ["As", "4h", 0.3876, 0.8876, 0.5]], "relaxed_in": "r²SCAN+rVV10", "before_relaxation": {"source": "a calculated one from the Alexandria database", "space_group": "P4/mbm", "cell": {"a": 8.031, "c": 4.926}, "sites": [["Ba", "4g", 0.1818, 0.6818, 0], ["Sn", "2b", 0, 0, 0.5], ["As", "4h", 0.3874, 0.8874, 0.5]]}}, "values": {"formation_energy_eV_per_atom": -0.998, "energy_above_hull_meV_per_atom": 112, "cohesive_energy_eV_per_atom": 3.81, "band_gap_eV": 0.0, "states_at_fermi_level_per_eV_per_atom": 0.49, "unenhanced_sommerfeld_coefficient_mJ_per_K2_per_mol_of_atoms": 1.15, "density_g_per_cm3": 5.9, "volume_Å3_per_atom": 30.59, "magnetic_order": "none", "formation_energy_with_spin_orbit_eV_per_atom": -1.001, "band_gap_with_spin_orbit_eV": 0.0, "states_at_fermi_level_with_spin_orbit_per_eV_per_atom": 0.47, "dimensions_of_bonding": 3, "is_polar": false, "nearest_neighbours_Å": {"As–As": 2.52, "Sn–As": 3.2, "Ba–As": 3.35}, "neighbours": {"Ba": "6 As (2 at 3.35 and 4 at 3.42 Å) and 4 Sn at 3.79 Å", "Sn": "4 As at 3.20 Å and 8 Ba at 3.79 Å", "As": "1 As at 2.52 Å, 2 Sn at 3.20 Å and 6 Ba (2 at 3.35 and 4 at 3.42 Å)"}, "lowest_mixture_of_other_formulas": [{"formula": "Ba3SnAs3", "space_group": "P2_1/c", "share_of_atoms": 0.7, "formation_energy_eV_per_atom": -1.179, "structure_is_by_analogy": true}, {"formula": "Ba3Sn2As4", "space_group": "P2_1/c", "share_of_atoms": 0.225, "formation_energy_eV_per_atom": -1.022, "structure_is_from": "the Materials Project"}, {"formula": "BaSn2", "space_group": "P-3m1", "share_of_atoms": 0.075, "formation_energy_eV_per_atom": -0.726, "structure_is_from": "the Materials Project"}], "energy_above_that_mixture_meV_per_atom": 112}, "notes_on_the_results": {"notes": ["Through its 6 As, Ba shares faces with 3 Ba, edges with 6 Ba and 4 Sn, and corners with 8 Ba (Ba–As–Ba 140°) and 4 Sn. Through its 4 As, Sn shares edges with 8 Ba, and corners with 8 Ba and 4 Sn (Sn–As–Sn 122°).", "Another structure of this formula, one built by analogy with a form of Ba₂GeAs₂, in space group P2_1/c, lies 100 meV per atom below the crystal. That structure has a formation energy of −1.098 eV per atom and 33.2 Å³ per atom, and is listed with 20 atoms in its primitive cell. On its own mesh of k-points, that structure's gap is 0.7 eV in r²SCAN+rVV10 (a full calculation, which looks between those k-points, may find it up to 1 eV narrower, or closed).", "No lower state came from starting with parallel or opposed spins."], "on_the_method": {"known_error": "On compounds with a large volume per atom in our tests, it missed measured formation enthalpies by 0.06 eV per atom and volumes by 1.7% on average. Its competing phases and elements may have used any of our builds. Put on one zero, their energies agreed within 0.13 meV per atom in nine of ten, but about one magnetic run in fifty ended in another state."}}, "run_times": {"relaxation_and_ground_state": ["The learned potential PET-MAD, first guess at the structure, which DFT may not use (10 atoms): 11 s on 4 vCPUs (AMD EPYC).", "r²SCAN+rVV10 single point, 4 runs (10 atoms): from 12 s (175 k-points, light settings) to 29 s (45 k-points, spin-polarised) on 4 vCPUs (Intel Xeon), summing to 76 s.", "r²SCAN+rVV10 single point, 6 runs (spin-polarised, light settings): from 4 s (10 atoms, 175 k-points) to 21 s (20 atoms, 64 k-points) on 16 vCPUs, summing to 56 s.", "r²SCAN+rVV10 relaxation, 2 runs (10 atoms): 6 s (128 k-points, 5 steps) and 23 s (300 k-points, 4 steps) on 16 vCPUs.", "r²SCAN+rVV10 single point with band energies (10 atoms, 144 k-points, bands at 93 k-points): 7 s on 16 vCPUs (AMD EPYC).", "r²SCAN+rVV10 single point with density of states (10 atoms, 64 k-points, 512-point k-mesh for the density of states): 6 s on 16 vCPUs (AMD EPYC).", "r²SCAN+rVV10+SOC single point with density of states (10 atoms, 64 k-points, 512-point k-mesh for the density of states): 12 s on 16 vCPUs (AMD EPYC).", "Together these used 35 vCPU-minutes."]}}